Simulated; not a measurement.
{"formula": "TaNb2S6", "space_group": "C2/m", "property": "plasma frequency and Fermi velocity", "method": {"name": "r²SCAN+rVV10", "program": "The DFT code and BoltzTraP2 26.3.1", "known_error": "In our tests on 28 metals, its plasma frequencies missed the measured ones by 13% in the median and were mostly too high, most of all in the magnets Fe and FeSn, at 1.7 and 2.6 times the measured."}, "notes": ["BoltzTraP2 interpolated the bands from 2360 irreducible k-points. The sums over the Fermi surface are at 300 K, without spin–orbit coupling. The plasma frequency is Drude's, unscreened. All electrons are taken to have one mean free path λ, which isn't calculated. Correlations that make electrons heavier are left out."], "structure": {"cell": {"a": 15.695, "b": 3.376, "c": 7.18, "beta": 108.56}, "sites": [["Ta", "2a", 0, 0, 0], ["Nb", "4i", 0.3258, 0, 0.6513], ["S", "4i", 0.1643, 0, 0.0849], ["S", "4i", 0.1635, 0, 0.5896], ["S", "4i", 0.4979, 0, 0.7508]], "relaxed_in": "r²SCAN+rVV10", "starting_structure": "a calculated one from the Alexandria database"}, "values": {"plasma_frequency_eV": 2.8, "rms_fermi_velocity_1e5_m_per_s": 3.87, "resistivity_times_mean_free_path_1e-16_ohm_m2": 25.9, "lowest_plasma_frequency_eV": 0.97, "highest_plasma_frequency_eV": 3.89, "resistivity_times_mean_free_path_along_best_axis_1e-16_ohm_m2": 13.9, "resistivity_times_mean_free_path_along_worst_axis_1e-16_ohm_m2": 192}, "ground_state": {"method": "r²SCAN+rVV10", "program": "dft", "energy_above_hull_meV_per_atom": 31, "magnetic_order": "none"}, "notes_on_the_results": {"notes": ["The plasma frequency is 3.89 eV along b, 2.73 at 23° from [101] and 0.97 at 19° from [10−1], with a root mean square of 2.80. On their own k-mesh, these sums have 0.40 states per eV and atom at the Fermi level.", "The resistivity times λ is 13.9 × 10⁻¹⁶ Ω m² along b, 25.9 at 23° from [101] and 192 at 20° from [10−1], with a harmonic mean of 25.9."]}, "run_times": {"this_property": ["r²SCAN+rVV10 single point with band energies, 8 runs (9 atoms, 288 k-points): from 9 s (bands at 128 k-points) to 21 s (bands at 1,180 k-points) on 16 vCPUs (AMD EPYC), summing to 1.9 min.", "BoltzTraP2, band interpolation and Boltzmann transport, 4 runs (9 atoms, 5 bands): from 3 s (128 irreducible k-points) to 29 s (2,360 irreducible k-points) on 4 vCPUs, summing to 41 s.", "Together these used 34 vCPU-minutes."]}}